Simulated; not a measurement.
{"formula": "WB", "space_group": "I4_1/amd", "property": "dilute substitutional solute", "of": {"solute": "La", "on_the_site_of": "W"}, "method": {"name": "r²SCAN supercell, relaxed in a fixed cell and corrected for its strain", "program": "dft", "known_error": "In pure non-magnetic metals, plain r²SCAN missed 22 measured heats of solution by 0.13 eV on average and up to 0.5, 32 changes of volume by 0.6 Å³ and up to 3.8, with transition metals' the worst, and 18 bindings with a vacancy by 0.07 eV and up to 0.2, and all three heats at saturation were 0.3 to 0.7 eV too high; no compound was checked."}, "notes": ["One atom of La took the place of one of W in a supercell of 72 atoms that repeats every 9.4 Å, and the atoms were relaxed in the fixed cell.", "No site between the atoms was calculated. Each relaxation kept its starting symmetry, so a lower form with less would have been missed. Zero-point motion and the entropy of vibrations are left out.", "The values leave out spin–orbit coupling."], "caution": "Some of these results are doubtful; see the notes after them.", "structure": {"origin_choice": 2, "cell": {"a": 3.129, "c": 16.891}, "sites": [["W", "8e", 0, 0.25, 0.0719], ["B", "8e", 0, 0.25, 0.2188]], "relaxed_in": "r²SCAN", "starting_structure": "a measured one from the Crystallography Open Database"}, "values": {"replaces": "W", "heat_of_solution_from_its_element_eV": 4.89, "chemical_potential_of_the_replaced_atom_for_that_heat_from_its_element_eV": -0.41, "heat_of_solution_at_saturation_eV": 5.51, "change_of_volume_Å3_per_solute_atom": 13.2}, "ground_state": {"method": "r²SCAN", "program": "dft", "energy_above_hull_meV_per_atom": 0, "magnetic_order": "none"}, "notes_on_the_results": {"notes": ["Its heat of solution on W is 4.89 eV, counted from double hcp La (space group P6_3/mmc). That is for the growth of the host that favours the solute most, with a chemical potential, counted from the element at 0 K, of −0.41 eV for W, in equilibrium with solid WB₂ from our own calculations. At saturation the heat on W is 5.51 eV, with chemical potentials, counted from the elements at 0 K, of −0.24 eV for La and −0.04 eV for W, in equilibrium with solid W₂B from the Materials Project and solid LaB₄ from the Materials Project. The higher that is, the less dissolves there. The other elements' sites weren't calculated, and may be cheaper.", "Relaxing moves the nearest atoms: 7 B by 0.12 Å outwards on average. By the cell's stress and the host's bulk modulus, each atom of La would swell the crystal by 13.2 Å³, or 128% of a mean atom's volume. For the fixed cell's strain, 0.17 eV has been taken off its energy there. For so large a misfit, larger cells changed the heats by up to 0.2 eV in our tests. No moment was put on the solute."]}, "run_times": {"this_property": ["Choice of a supercell: 2 s on 16 vCPUs (Intel Xeon).", "r²SCAN single point, 5 runs: from 26 s (8 atoms, 1,800 k-points) to 3.4 min (72 atoms, 200 k-points) on 16 vCPUs (AMD EPYC), summing to 5.8 min.", "r²SCAN relaxation in a fixed cell, 2 runs (72 atoms, 3×3×3 k-mesh): 51 s (4 steps) and 53 s (6 steps) on 16 vCPUs (AMD EPYC).", "Together these used 2.0 vCPU-hours.", "Its runs, timed or not, include those on the perfect crystal, but not any shared ones behind its elements' energies and its competing phases."]}}